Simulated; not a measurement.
{"formula": "HfCr2Al4", "space_group": "I4/mmm", "property": "Bader charges", "method": {"name": "r²SCAN, with Bader's analysis of the density", "program": "our DFT code", "known_error": "In our tests on over 100 crystals, our DFT code's and VASP's mean charges of an element differed by 0.01 e in the median, and by about 0.3 e at most, in perchlorates, where our DFT code's match a calculation with all the electrons."}, "notes": ["A Bader charge is not an oxidation state: in a salt it's usually smaller, and in an alloy it also counts how the atoms share the space.", "Our own script averages the atoms' charges, and gives any maximum of the density on a bond between two like atoms of a non-metal or metalloid to those atoms.", "Electrons between the atoms, as in an electride, count as an atom's unless the density has a maximum there.", "The values leave out spin–orbit coupling.", "The remaining notes are on the crystal's structure and ground state.", "r²SCAN puts the magnetic metals Cr, Fe and Co too low in energy beside many of their compounds, so one that has been made can seem unstable, most of all where that element is among its competing phases.", "r²SCAN can give a metal moments that are too large, or that the real one lacks, and can choose the wrong order."], "structure": {"cell": {"a": 6.573, "c": 5.075}, "sites": [["Hf", "2a", 0, 0, 0], ["Cr", "4d", 0, 0.5, 0.25], ["Al", "8h", 0.3047, 0.3047, 0]], "relaxed_in": "r²SCAN", "starting_structure": "a calculated one from the Alexandria database"}, "values": {"mean_charges_e": {"Hf": 1.03, "Cr": -0.13, "Al": -0.19}, "mean_basin_volumes_Å3": {"Hf": 17.0, "Cr": 14.9, "Al": 15.7}}, "ground_state": {"method": "r²SCAN", "program": "our DFT code", "energy_above_hull_meV_per_atom": 81, "magnetic_order": "antiferromagnetic"}, "run_times": {"this_property": ["Our DFT code, r²SCAN single point with Bader charges (14 atoms, 384 k-points, spin-polarised): 24 s on 16 vCPUs (Intel Xeon)."]}}